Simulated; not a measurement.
{"reaction": "Cu(acac)(PF3) → Cu(acac) + PF3", "what": "Loss of PF3 from (acetylacetonato)(trifluorophosphine)copper as a neutral molecule, in the gas", "ligands": {"acac": "acetylacetonato", "PF3": "trifluorophosphine"}, "about": "Each species is calculated as one uncharged molecule in vacuum, in its lowest form found, whatever its form in a real solid, liquid or vapour. Molecules are chosen to fill series, and some have never been made.", "series": ["Loss of L from Cu(acac)L as a neutral molecule, in the gas", "Loss of PF3 from Cu(PF3)Z as a neutral molecule, in the gas"], "method": {"program": "The DFT code, in Gaussian basis sets, with all electrons and scalar relativity (X2C).", "structures": "Shapes, conformers and spins were searched with the learned potential OrbMol-v2. The lowest few of each spin were then relaxed in PBE0-D3(BJ), which also gave the harmonic vibrations. That used x2c-TZVPPall on C and H, and the energies' basis on other atoms.", "energies": "Single points on those structures, each with a search for lower electronic states, in x2c-TZVPPall (quadruple zeta from K on) with added diffuse functions, and with no counterpoise correction. Open shells are unrestricted, and so is a singlet where that lowers it. Each species has the spin that is lowest in ωB97M-V, which is the main method. ωB97M(2) is a double hybrid. Its second-order term can fail badly for a partly filled d shell, above all in the first row.", "CCSD(T)": "On restricted Hartree–Fock orbitals, in x2c-TZVPPall, plus MP2's change on going to x2c-QZVPPall with added diffuse functions. Hf to Hg instead have cc-pwCVTZ-PP and cc-pwCVQZ-PP, with core potentials. The valence is correlated, with any shells just under it, and the rest is frozen. It isn't extrapolated to a complete basis.", "thermal_terms": "An ideal gas at 1 bar, of rigid rotors with PBE0-D3(BJ)'s unscaled harmonic vibrations. The entropy of modes under about 100 cm⁻¹ is damped by Grimme's formula. Only one conformer counts, so entropies and free energies of floppy molecules are rough. All the methods share these terms, and the spin–orbit shift.", "charges_and_bond_orders": "Intrinsic charges and spin populations come from the DFT code's own form of intrinsic atomic orbitals, and bond orders are Wiberg–Mayer indices in similar orbitals.", "spin_orbit_coupling": "Only degenerate radicals' first-order lowering is counted, from their PBE0 orbitals, or for a free atom from the DFT code's built-in PBE atom."}, "check_against_measurements": "On 25 measured binding enthalpies of neutral ligands (mostly CO on transition metals, and amines and ethers on group 13), ωB97M-V is off by a mean of 13 kJ/mol (12%), and misses the marks that were set beforehand. Its changes between like molecules are 52% off, and 23 of the 27 clear ones have the right sign. The other methods' mean errors are PBE0-D3(BJ) 14% (a miss), r²SCAN-D4 17% (a miss), ωB97M(2) 27% (a miss), CCSD(T) 9.9% on 18. CCSD(T)'s leaves out 2 cases with a free Cu atom or opposed spins, withheld by a rule made after this check showed that such values can be far off.", "check_of_the_search": "Of 139 random reactions that were searched again, with 2.5 times the effort and other random starts, 0 of 263 species and 2 of 32 saddles came out over 4 kJ/mol lower. The largest fall in a barrier was 41 kJ/mol (13%). The reaction enthalpies moved by a mean of 0.1 kJ/mol (0.04%). That leaves out 1 whose repeat hadn't ended.", "products_less_reactants": {"enthalpy_at_298_K_kJ_per_mol": {"ωB97M-V": 127.6, "PBE0-D3(BJ)": 141.9, "r²SCAN-D4": 174.9, "ωB97M(2)": 155.0, "CCSD(T)": 137.4}, "agreement": "The 5 values agree on its sign. They span 47 kJ/mol, or 37% of ωB97M-V's.", "its_parts_kJ_per_mol": {"ωB97M-V electronic energy": 134.6, "spin–orbit shift": 0.0, "PBE0-D3(BJ) zero-point energy": -5.7, "heating to 298 K": -1.2}, "PBE0-D3(BJ)_entropy_at_298_K_J_per_mol_K": 159, "ωB97M-V_Gibbs_energy_at_1_bar_kJ_per_mol": {"298 K": 80, "500 K": 46, "700 K": 12}, "D3(BJ)_dispersion's_part_of_PBE0's_value_kJ_per_mol": 8.2}, "the_broken_bond_in_PBE0-D3(BJ)": {"ligand": "PF3", "distances_Å": {"Cu–P": 2.063}, "bond_order": 0.66, "relaxed_force_constant_N_per_m": 205, "ligand's_intrinsic_charge_e": 0.04, "ligand's_Bader_charge_e": 0.05, "electronic_energy_to_part_the_unrelaxed_fragments_kJ_per_mol": 166, "their_relaxation_afterwards_kJ_per_mol": {"the rest": -16, "the ligand": -2}}, "ceilings_on_the_rate": {"method": "A rough ceiling, as no path was searched: the equilibrium constant, times the rate at which the two products would rejoin if every collision of hard spheres 5 Å across did so, and at most kT/h. A barrier to rejoining, a change of spin or the need to line up makes the real rate lower, perhaps by powers of ten. It's the forward rate alone, in the high-pressure limit, so a small molecule at a reactor's pressure can be far slower, and a surface far faster. The rates aren't checked against measurements, and an error of 10 kJ/mol changes one 8-fold at 300 °C. The methods share their entropies, whose error can be tenfold too, and isn't in the spread.", "200 °C": {"log10_of_the_rate_per_s": {"ωB97M-V": 4.2, "PBE0-D3(BJ)": 2.6, "r²SCAN-D4": -1.1, "ωB97M(2)": 1.1, "CCSD(T)": 3.1}, "spread_across_methods_in_powers_of_ten": 5.2, "in_ωB97M-V": {"set_by": "the products' parting", "ΔH_kJ_per_mol": 125, "log10_of_the_prefactor_of_exp(−ΔH/RT)_per_s": 18.0}}, "300 °C": {"log10_of_the_rate_per_s": {"ωB97M-V": 6.6, "PBE0-D3(BJ)": 5.3, "r²SCAN-D4": 2.3, "ωB97M(2)": 4.1, "CCSD(T)": 5.7}, "spread_across_methods_in_powers_of_ten": 4.3, "in_ωB97M-V": {"set_by": "the products' parting", "ΔH_kJ_per_mol": 124, "log10_of_the_prefactor_of_exp(−ΔH/RT)_per_s": 17.9}}, "400 °C": {"log10_of_the_rate_per_s": {"ωB97M-V": 8.4, "PBE0-D3(BJ)": 7.3, "r²SCAN-D4": 4.7, "ωB97M(2)": 6.2, "CCSD(T)": 7.6}, "spread_across_methods_in_powers_of_ten": 3.7, "in_ωB97M-V": {"set_by": "the products' parting", "ΔH_kJ_per_mol": 122, "log10_of_the_prefactor_of_exp(−ΔH/RT)_per_s": 17.8}}}, "species": [{"species": "Cu(acac)(PF3)", "name": "(acetylacetonato)(trifluorophosphine)copper", "formula": "C5H7CuF3O2P", "spin": "singlet", "starts_relaxed": {"by the learned potential": 40, "by DFT, until clearly higher": 1}, "in_PBE0-D3(BJ)": {"bonds_to_the_centre": [{"ligand": "acac", "count": 1, "binds": "by 2 of its 2 possible donor atoms", "distances_Å": {"Cu–O": [1.921, 1.922]}, "sum_of_those_bonds'_orders": 0.43, "ligand's_intrinsic_charge_e": -0.74}, {"ligand": "PF3", "count": 1, "distances_Å": {"Cu–P": 2.063}, "bond_order": 0.66, "relaxed_force_constant_N_per_m": 205, "ligand's_intrinsic_charge_e": 0.04}], "angles_degrees": {"O–Cu–O": [97], "O–Cu–P": [131, 132]}, "centre's_charge_e": {"intrinsic": 0.7, "Bader": 0.65}, "dipole_moment_D": 1.42, "highest_filled_level_eV": -6.66, "orbital_gap_eV": 5.47, "zero_point_energy_kJ_per_mol": 323.7, "entropy_at_298_K_J_per_mol_K": 504, "strongest_harmonic_infrared_bands_[cm⁻¹,km/mol]": [[894, 155], [907, 638], [1447, 234], [1574, 452], [1649, 544]], "atoms_Å": "Cu 0.000 0.000 0.000; C 3.001 -0.474 2.878; C 2.035 0.182 1.935; O 1.307 -0.612 1.269; C 2.007 1.579 1.860; C 1.169 2.340 1.037; C 1.270 3.837 1.086; O 0.306 1.883 0.230; H 3.601 0.245 3.432; H 2.445 -1.100 3.579; H 3.659 -1.136 2.311; H 2.694 2.120 2.496; H 2.038 4.184 1.774; H 0.303 4.248 1.384; H 1.482 4.213 0.083; F -2.838 -0.803 -1.001; P -1.312 -1.024 -1.218; F -1.320 -2.583 -1.247; F -1.242 -0.781 -2.754"}}, {"species": "Cu(acac)", "name": "(acetylacetonato)copper", "formula": "C5H7CuO2", "spin": "singlet", "spins_tried": ["singlet", "triplet"], "starts_relaxed": {"by the learned potential": 30, "by DFT, until clearly higher": 2}, "in_PBE0-D3(BJ)": {"bonds_to_the_centre": [{"ligand": "acac", "count": 1, "binds": "by 2 of its 2 possible donor atoms", "distances_Å": {"Cu–O": [1.877, 1.877]}, "sum_of_those_bonds'_orders": 0.59, "ligand's_intrinsic_charge_e": -0.72}], "angles_degrees": {"O–Cu–O": [115]}, "centre's_charge_e": {"intrinsic": 0.71, "Bader": 0.69}, "dipole_moment_D": 0.89, "highest_filled_level_eV": -5.9, "orbital_gap_eV": 4.65, "zero_point_energy_kJ_per_mol": 295.5, "entropy_at_298_K_J_per_mol_K": 389, "strongest_harmonic_infrared_bands_[cm⁻¹,km/mol]": [[1438, 440], [1470, 78], [1496, 187], [1552, 335], [1607, 384]], "atoms_Å": "Cu 0.000 0.000 0.000; C -3.545 -0.303 1.868; C -2.378 0.107 1.014; O -1.358 -0.647 1.123; C -2.526 1.251 0.203; C -1.638 1.881 -0.692; C -2.121 3.107 -1.413; O -0.445 1.539 -0.979; H -4.401 0.359 1.760; H -3.230 -0.323 2.913; H -3.837 -1.321 1.603; H -3.492 1.729 0.281; H -1.451 3.939 -1.186; H -3.139 3.381 -1.148; H -2.060 2.933 -2.489"}}, {"species": "PF3", "name": "phosphorus trifluoride", "formula": "F3P", "smiles": "FP(F)F", "spin": "singlet"}], "run_times": ["search over shapes, conformers and spins, with the learned potential OrbMol-v2, 3 runs (4 to 19 atoms): 13 to 81 s each on 4 vCPUs (AMD EPYC).", "PBE0-D3(BJ) relaxations and vibrations, in the DFT code, 2 runs (15 to 19 atoms): 197 to 264 s each on 8 vCPUs (AMD EPYC).", "single points in four functionals, with PBE0's charges and bond orders, in the DFT code, 2 runs (15 to 19 atoms): 166 to 237 s each on 8 vCPUs (AMD EPYC).", "PBE0-D3(BJ) relaxations and vibrations, in the DFT code (4 atoms): 23 s on 4 vCPUs (AMD EPYC).", "single points in four functionals, with PBE0's charges and bond orders, in the DFT code (4 atoms): 13 s on 4 vCPUs (AMD EPYC).", "CCSD(T) in a triple-zeta basis, and MP2 in a quadruple-zeta one, in the DFT code (19 atoms): 33 s on one H200.", "CCSD(T) in a triple-zeta basis, and MP2 in a quadruple-zeta one, in the DFT code (15 atoms): 225 s on 16 vCPUs (AMD EPYC).", "CCSD(T) in a triple-zeta basis, and MP2 in a quadruple-zeta one, in the DFT code (4 atoms): 8 s on 4 vCPUs (AMD EPYC).", "PBE0-D3(BJ) single points of the two unrelaxed fragments, in the DFT code (15 atoms): 36 s on 8 vCPUs (AMD EPYC)."]}